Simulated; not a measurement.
{"formula": "CaIn2GaSn", "space_group": "Cmcm", "property": "Bader charges", "method": {"name": "r²SCAN, with Bader's analysis of the density", "program": "our DFT code", "known_error": "In our tests on over 100 crystals, our DFT code's and VASP's mean charges of an element differed by 0.01 e in the median, and by about 0.3 e at most, in perchlorates, where our DFT code's match a calculation with all the electrons."}, "notes": ["A Bader charge is not an oxidation state: in a salt it's usually smaller, and in an alloy it also counts how the atoms share the space.", "Our own script averages the atoms' charges, and gives any maximum of the density on a bond between two like atoms of a non-metal or metalloid to those atoms.", "Electrons between the atoms, as in an electride, count as an atom's unless the density has a maximum there.", "The values leave out spin–orbit coupling.", "The remaining notes are on the crystal's structure and ground state.", "r²SCAN puts grey tin, the reference for Sn, about 0.1 eV per atom too far below white tin, the metal (against the real difference in Mehl et al., arXiv:2010.07168). So a metal's formation energy can be about 0.1 eV too high for each Sn atom, as our fit to measured intermetallics also finds, with a wide scatter. That changes its energy above the hull only where elemental Sn is a competing phase."], "values": {"mean_charges_e": {"Ca": 1.32, "In": -0.23, "Ga": -0.28, "Sn": -0.57}, "mean_basin_volumes_Å3": {"Ca": 14.5, "In": 27.0, "Ga": 24.3, "Sn": 31.1}}, "structure": {"cell": {"a": 4.885, "b": 15.868, "c": 6.39}, "sites": [["Ca", "4c", 0, 0.4032, 0.25], ["In", "8f", 0, 0.1979, 0.0069], ["Ga", "4c", 0, 0.6088, 0.25], ["Sn", "4a", 0, 0, 0]], "relaxed_in": "r²SCAN", "starting_structure": "a calculated one from the Alexandria database"}, "ground_state": {"method": "r²SCAN", "program": "our DFT code", "energy_above_hull_meV_per_atom": 106, "magnetic_order": "none"}, "run_times": {"this_property": ["Our DFT code, r²SCAN single point with Bader charges (10 atoms, 420 k-points): 67 s on 4 vCPUs (Intel Xeon)."]}}